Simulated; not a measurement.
{"formula": "LaNi3Au2", "space_group": "P6/mmm", "property": "magnetic ground state among collinear orders", "method": {"name": "r²SCAN", "program": "dft", "known_error": "On metals of V to Ni other than oxides and halides in our tests, it told rightly whether a magnet has a net moment or is an antiferromagnet in 82 of 96, made strong magnets' net moments 14% too large on average, and gave moments to 13 of 22 that have no magnetic order. Its competing phases and elements may have used any of our builds. Put on one zero, their energies agreed within 0.13 meV per atom in nine of ten, but about one magnetic run in fifty ended in another state."}, "notes": ["The moments are spins alone, and a site's is that within a sphere whose radius is about 0.4 of its atom's shortest bond.", "Moments that are too large can reverse the polarisation's sign, as they do in iron.", "The values leave out spin–orbit coupling.", "In our tests r²SCAN made most magnetic metals' net moments too large, a few by over half. A weak moment can be several times too large, and even a large one may not be real."], "caution": "Some of these results are doubtful; see the notes after them.", "values": {"magnetic_order": "ferromagnetic", "kind_of_order_is_decided_in_this_method": false, "net_moment_μB_per_formula_unit": 0.23, "magnetisation_T": 0.026, "site_moments_μB": {"Ni": 0.1}, "spin_polarisation_at_fermi_level_percent": -34}, "structure": {"cell": {"a": 5.285, "c": 4.188}, "sites": [["La", "1a", 0, 0, 0], ["Ni", "3g", 0.5, 0, 0.5], ["Au", "2c", "1/3", "2/3", 0]], "relaxed_in": "r²SCAN", "starting_structure": "a calculated one from the Alexandria database"}, "ground_state": {"method": "r²SCAN", "program": "dft", "energy_above_hull_meV_per_atom": 112}, "notes_on_the_results": {"notes": ["The polarisation is averaged over about 0.1 eV, and is negative since it favours the minority spin.", "The magnetic order is undecided, since the lowest states are too close to rank with confidence. The values are for one of them. DFT often gives a metal weak moments that the real one lacks, so this one's may not be real.", "This is the lowest state found from seven collinear starts. With the full k-points, and relaxed only where that promised a gain, the best other state, which has no moments, lies within 0.1 meV per Ni of it.", "Its states at the Fermi level have no value with spin–orbit coupling, since the ground state and the further runs with it and without it don't all have the same net moment, which may or may not be the coupling's doing."]}}